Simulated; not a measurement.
{"material": "Pd₂Sn with Cu on 6 of 16 Pd sites", "family": "alloyed compounds of solder joints and wire bonds", "design": {"compound": "Pd2Sn", "pad_additive": "Cu", "pad_percent": 40, "solder_additive": "none", "solder_percent": 20}, "formula": "Pd5Cu3Sn4", "started_from": "a structure of the plain compound from a list of calculated crystals, which a learned potential may have relaxed", "space_group_of_that_start": "Pnma", "method": "r²SCAN, at 0 K, with the cell and atoms relaxed and without spin–orbit coupling", "check_against_measurements": {"summary": "For plain compounds the change of volume passed its check against diffraction, where differences between two missed by 1.6 percentage points (root mean square, 106 crystals), or 2.1 for those of Fe and Co (19). So did an additive's effect on it in alloys without Fe or Co, missing by 0.8 in 10 series. The heat was compared with calorimetry on 52 crystals, and on 11 additions, whose effects it missed by 3.7 kJ for each mole of atoms, against a bar of 2.5, and the energy above rivals is unchecked.", "properties": {"change of volume": {"bar": "missed, with an error in an additive's effect of 1.01 percentage points in alloys with Fe or Co, the only ones that missed, against a bar of 1 and 1.7 for predicting no change", "least_change_taken_as_resolved": "2.2 percentage points"}, "heat of reaction": {"bar": "missed, with an error in a change of 11 kJ for each mole of atoms, against a bar of 8 and 27 for predicting no change", "least_change_taken_as_resolved": "11.1 kJ/mol of atoms"}}}, "warnings": "The compound is in the lowest of the ordered structures that were tried, which isn't always the one that is known, and it may form only when hot or under pressure. Most measured compounds of Cu, Ni, Fe and Co give out more heat than is calculated, so a positive heat needn't mean that one doesn't form. The rivals are the elements and a list of binary compounds, calculated in the same way, with no solid solutions or ternary compounds. Phonons aren't tested.", "volume_change_on_forming_from_the_solid_elements_percent": -10.99, "heat_of_formation_kJ_per_mole_of_atoms": -32.79, "energy_above_its_rivals_kJ_per_mole_of_atoms": 8.89, "rivals_lowest_mixture_by_shares_of_the_atoms": {"Cu": 0.25, "Pd2Sn": 0.25, "PdSn": 0.5}, "largest_move_of_an_atom_on_relaxing_angstrom": 0.33, "largest_strain_of_the_cells_shape_percent": 7.2, "passes_the_test_of_stability": false, "test_of_stability": "On relaxing, no atom moves by over 0.6 Å and the cell's shape strains by at most 12%. The crystal also lies at most 5 kJ for each mole of atoms above its rivals, or, if the compound without additives already lies above its own rivals, at most 5 kJ more than that.", "volume_cubic_angstrom_per_atom": 16.258, "density_g_per_cm3": 10.193, "structure_before_relaxing": {"cell_angstrom": [[5.6073, 0.0, 0.0], [0.0, 4.2938, 0.0], [0.0, 0.0, 8.1058]], "symbols": ["Sn", "Sn", "Sn", "Sn", "Cu", "Cu", "Pd", "Pd", "Cu", "Pd", "Pd", "Pd"], "fractional_positions": [[0.7021, 0.5, 0.61648], [0.2979, 0.0, 0.38352], [0.2021, 0.5, 0.88352], [0.7979, 0.0, 0.11648], [0.05407, 0.5, 0.20591], [0.94593, 0.0, 0.79409], [0.55407, 0.5, 0.29409], [0.44593, 0.0, 0.70591], [0.16977, 0.5, 0.55536], [0.83023, 0.0, 0.44464], [0.66977, 0.5, 0.94464], [0.33023, 0.0, 0.05536]]}, "structure_after_relaxing": {"cell_angstrom": [[5.2872, 0.0, -0.2231], [0.0, 4.4006, 0.0], [-0.3188, 0.0, 8.3986]], "symbols": ["Sn", "Sn", "Sn", "Sn", "Cu", "Cu", "Pd", "Pd", "Cu", "Pd", "Pd", "Pd"], "fractional_positions": [[0.68812, 0.5, 0.62814], [0.31688, -0.0, 0.37027], [0.20386, 0.5, 0.86099], [0.7988, -0.0, 0.13922], [0.08979, 0.5, 0.20575], [0.90257, -0.0, 0.80623], [0.59254, 0.5, 0.29422], [0.38994, -0.0, 0.69519], [0.16552, 0.5, 0.51833], [0.84763, -0.0, 0.48319], [0.7104, 0.5, 0.95416], [0.29394, -0.0, 0.04428]]}, "additives_sites": "One ordered arrangement, the lowest that the learned potential PET-MAD found on relaxing candidates. It also gave the starting volume.", "unused_percentage": "Where the design's additive is \"none\", nothing is added, and the percentage beside it has no effect.", "run_times": ["search of arrangements with the learned potential PET-MAD (24 atoms): 200 s on 16 vCPUs (AMD EPYC).", "r²SCAN relaxation of the cell, 2 runs (12 atoms): 540 to 579 s each on 16 vCPUs (Intel Xeon).", "r²SCAN bands in the DFT code (12 atoms): 144 s on 16 vCPUs (Intel Xeon)."]}